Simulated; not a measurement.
{"material": "amorphous Ge₄₂S₃₅Se₂₃", "nominal_atomic_percent": {"Ge": 42.0, "S": 35.0, "Se": 23.0}, "how_its_cells_were_made": "A learned potential (a NEP) cooled 6 melts of about 100 atoms (starting temperature 1200 K) at 0.7 K/ps, under 0.3 GPa, and another, PET-MAD, annealed them. VASP, in r²SCAN+rVV10 without spin, then relaxed each glass's atoms and volume at 0 K. The melts were cooled under a load, which was chosen to bring six trial glasses near their measured densities. So fast a quench leaves more disorder than a real glass has, and the composition may really crystallise or unmix.", "cell": "Number 1 of 6. One cell's values scatter about the glass's.", "atoms_in_the_cell": {"Ge": 42, "S": 35, "Se": 23}, "structure": {"method": "A learned potential's quench, last relaxed in r²SCAN+rVV10 by our DFT code.", "cubic_cell_side_angstrom": 13.933, "positions_angstrom": {"Ge": [[10.9, 7.79, 4.04], [6.24, 7.73, 12.41], [4.47, 8.57, 6.85], [9.05, 11.83, 8.41], [1.39, 3.7, 11.9], [0.41, 1.73, 5.62], [4.2, 10.5, 4.09], [7.91, 1.32, 4.32], [7.66, 10.77, 12.33], [10.05, 11.38, 11.66], [7.07, 13.32, 5.82], [5.58, 1.03, 12.93], [12.84, 6.28, 12.43], [2.09, 1.06, 9.1], [12.43, 13.36, 7.56], [10.18, 6.39, 7.32], [1.72, 0.1, 13.36], [11.16, 9.17, 13.73], [3.06, 4.56, 4.76], [0.62, 2.36, 1.95], [2.4, 6.63, 3.29], [1.91, 4.6, 8.13], [4.21, 2.71, 1.43], [8.26, 2.57, 7.41], [4.18, 6.75, 9.67], [2.31, 8.91, 4.35], [10.36, 12.21, 1.41], [10.76, 2.75, 2.41], [6.69, 0.32, 9.56], [0.65, 11.57, 5.76], [9.19, 4.7, 4.78], [8.66, 0.24, 1.07], [11.55, 4.03, 10.56], [13.69, 11.58, 11.07], [4.2, 8.92, 1.08], [5.2, 5.38, 7.97], [0.54, 8.33, 0.85], [7.26, 3.61, 10.82], [9.26, 6.85, 12.22], [11.18, 9.75, 6.48], [2.94, 12.47, 6.59], [2.5, 11.67, 9.89]], "S": [[12.85, 10.98, 7.41], [5.0, 6.04, 11.6], [4.77, 9.34, 12.91], [1.79, 12.01, 12.4], [0.5, 13.21, 9.08], [2.3, 8.78, 6.6], [9.58, 4.65, 2.61], [11.36, 9.47, 11.55], [5.68, 10.05, 5.76], [5.42, 10.4, 2.22], [3.51, 12.6, 4.32], [12.1, 6.34, 10.37], [1.04, 1.4, 11.74], [0.37, 10.02, 4.15], [1.11, 9.94, 10.12], [2.34, 0.81, 6.67], [0.35, 6.67, 2.29], [7.32, 3.45, 5.13], [7.5, 6.74, 13.88], [0.75, 7.5, 12.7], [9.28, 13.21, 6.7], [8.81, 6.85, 5.3], [12.97, 4.04, 12.64], [10.48, 10.08, 4.44], [7.44, 13.8, 13.09], [5.11, 6.54, 6.05], [4.87, 0.67, 10.83], [7.06, 1.36, 2.26], [12.84, 3.53, 2.77], [5.51, 3.16, 13.43], [7.63, 8.76, 11.01], [1.98, 6.37, 9.51], [2.18, 9.81, 1.27], [3.91, 3.57, 7.91], [10.61, 12.57, 9.8]], "Se": [[6.9, 11.89, 9.44], [12.84, 10.05, 1.16], [12.23, 7.62, 6.28], [9.38, 9.51, 8.04], [10.35, 1.89, 0.32], [1.97, 3.72, 0.56], [7.48, 4.84, 8.45], [10.87, 4.16, 6.32], [11.22, 6.79, 0.23], [13.23, 13.44, 5.01], [8.6, 1.55, 10.12], [10.3, 1.21, 4.15], [1.06, 5.2, 6.03], [0.43, 3.01, 9.06], [6.04, 1.16, 7.41], [4.27, 6.68, 1.73], [4.82, 8.95, 9.14], [9.36, 4.32, 11.93], [9.08, 10.06, 0.61], [2.11, 2.11, 3.78], [3.89, 0.21, 0.58], [0.13, 0.16, 1.2], [11.17, 12.87, 13.1]]}}, "density": {"method": "The volume that VASP's r²SCAN+rVV10 gave after the learned potential's quench.", "known_error": "It was about 4% under the measured density in 32 chalcogenide glasses and films.", "g_per_cm3": 3.68}, "thermal_conductivity": {"method": "Calculated by the harmonic theory of Allen and Feldman, in r²SCAN+rVV10 without spin, by our plane-wave PAW DFT code. That relaxed the cell's atoms again at its volume, to 0.003 eV/Å, and found its force constants by perturbation theory, at 300 eV and Γ. They were interpolated to 4×4×4 wavevectors, with the long-ranged forces of the Born charges. A mode's diffusivity sums its couplings to the others by the heat flux, and we gave that sum's delta function a Gaussian's standard deviation of 0.52 meV, which is four spacings of the lower half of the modes. The modes have Bose–Einstein statistics, and the structure is frozen at every temperature. Anharmonicity, the long free paths of sound waves, any electrons' heat and a film's interfaces are left out.", "known_error": "It usually reads low, and it failed its check on changes. For about 35 chalcogenide glasses and films at room temperature, it gave a median of about 0.75 of the measured value, and 0.6 to 1.15 for eight in ten. Most bulk selenides read about 0.7, as did Ge₂Sb₂Te₅, the best-measured film, while one laboratory's films and two Te-rich glasses mostly read high. It followed the changes among bulk Ge–Ga–Se glasses, but among like tellurides it did worse than assuming none. Other temperatures are unchecked, and many such glasses soften or crystallise below 600 K.", "at_300_k_w_per_m_k": 0.181, "along_x_y_and_z_at_300_k_w_per_m_k": [0.162, 0.182, 0.2], "by_temperature_w_per_m_k": {"100 K": 0.154, "150 K": 0.168, "200 K": 0.175, "250 K": 0.179, "300 K": 0.181, "400 K": 0.184, "500 K": 0.185, "600 K": 0.185}}, "dielectric_response": {"method": "Perturbation theory in r²SCAN+rVV10 by our DFT code, on one shifted k-point, with the ions' part from the harmonic modes at Γ. One soft mode can dominate that part in a cell.", "known_error": "These weren't checked against measurements, and defect levels in a quenched cell's gap can inflate them. In 99 chalcogenide cells the electronic constant was a median 6% above that of a method in VASP, and the static one 9%.", "electronic_dielectric_constant": 6.68, "static_dielectric_constant": 12.1, "mean_born_charges_e": {"Ge": 2.25, "S": -1.74, "Se": -1.47}}, "run_times": ["r²SCAN+rVV10 relaxation, perturbation theory with a field and Allen–Feldman sums in our DFT code (100 atoms): 924 s on 16 vCPUs (AMD EPYC)."]}